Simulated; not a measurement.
{"formula": "Ni2IrB", "space_group": "Cmcm", "property": "orbital make-up of the electronic states", "method": {"name": "r²SCAN, with Löwdin's projections of the states", "program": "our DFT code", "known_error": "In our tests on 61 crystals, our DFT code and VASP agreed within 0.05 eV on a centre and 1 point on a share nine times in ten, but another choice of orbitals often changes a share by 10 to 60% of itself, and typically moves a centre by 0.1 eV, or by 0.3 for an early metal's d and 0.7 for a metal's p."}, "notes": ["Our DFT code projects the states on free atoms' orbitals, made orthogonal by Löwdin's method, and our own script averages over energy, so counts and shares are approximate.", "A shell's centre is the mean energy of the middle 80% of its filled states, over all its element's atoms, and its marks are the means around their 10% and 90% points. Its count includes its share of the bonds, so a formally empty shell has one too.", "Energies are from the Fermi level, and states are counted down to −12 eV, or −17 for B 2p. A shell may have gaps between its marks, so its centre is a mean and needn't be a level. Weight in a distant band can pull a mark far out, and the centre too.", "Densities of states are of both spins, and are converged to about 5%, except beside narrow peaks and in dips. Those at the Fermi level are averaged over about 0.1 eV, so beside a steep edge they take in its tail.", "The rest of the states lies in shells that aren't named, such as most elements' outer s, or in no orbital, as between the atoms. Most metals' empty p shells aren't projected on, so their neighbours' counts and shares take in part of that weight.", "These states are calculated without spin–orbit coupling, which would split Ir 5d."], "caution": "The crystal's structure or ground state is in some doubt; see the notes after the results.", "structure": {"cell": {"a": 2.838, "b": 8.2, "c": 7.009}, "sites": [["Ni", "8f", 0, 0.1399, 0.0658], ["Ir", "4c", 0, 0.4226, 0.25], ["B", "4c", 0, 0.7247, 0.25]], "relaxed_in": "r²SCAN", "starting_structure": "a calculated one from the Alexandria database"}, "values": {"filled_shells": {"Ni 3d": {"electrons_per_atom": 8.8, "centre_eV": -2.19, "lower_mark_eV": -4.6, "upper_mark_eV": -0.6}, "Ir 5d": {"electrons_per_atom": 8.0, "centre_eV": -3.61, "lower_mark_eV": -6.7, "upper_mark_eV": -0.5}, "B 2p": {"electrons_per_atom": 2.7, "centre_eV": -5.32, "lower_mark_eV": -7.8, "upper_mark_eV": -2.3}}, "states_at_the_fermi_level_per_eV_per_atom": 0.8, "mean_states_per_eV_per_atom_in_ranges_from_the_fermi_level": {"−1.5 to 0 eV": 1.4, "−0.3 to 0 eV": 1.08, "0 to 0.3 eV": 0.7, "0 to 1.5 eV": 0.46}, "shares_at_the_fermi_level_percent": {"Ni 3d": 59, "Ir 5d": 33, "B 2p": 4, "the rest": 4}, "states_at_the_fermi_level_per_eV_per_atom_of_its_element": {"Ni 3d": 0.95, "Ir 5d": 1.06, "B 2p": 0.12}}, "ground_state": {"method": "r²SCAN", "program": "our DFT code", "energy_above_hull_meV_per_atom": 38, "magnetic_order": "ferromagnetic", "kind_of_order_is_decided_in_this_method": false}, "notes_on_the_results": {"notes": ["Within 1.5 eV of the Fermi level the density of states, per eV and atom and averaged over about 0.1 eV, is highest (1.62) at −1.15 eV. Within 1.5 eV of the Fermi level it is lowest (0.35) at +1.10 eV.", "The remaining notes are on the crystal's structure and ground state.", "The magnetic order is undecided, since the lowest states are too close to rank with confidence. DFT often gives a metal weak moments that the real one lacks, so this one's may not be real."]}, "run_times": {"this_property": ["Our DFT code, r²SCAN single point with density of states (8 atoms, 845 k-points, 5,760-point k-mesh for the density of states, spin-polarised): 52 s on 16 vCPUs (AMD EPYC)."]}}